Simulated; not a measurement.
{"formula": "Am(BH4)2", "space_group": "Fdd2", "property": "refractive index and optical absorption", "method": {"name": "r²SCAN by independent particles, moved to HSE06's gap, without excitons, local fields, phonons or spin–orbit coupling", "program": "dft", "known_error": "In our test on PbTe, whose gap spin–orbit coupling nearly closes, this method falsely made it a solar cell of 28% efficiency."}, "notes": ["Spin–orbit coupling, which is left out, splits a partly filled f shell, and may change the gap and this spectrum markedly.", "The onsets share the error of HSE06's gap. We have no test on such magnets, and in our tests on four magnetic dioxides of actinides HSE06 missed the measured gap by 0.3 eV on average.", "The remaining notes are on the crystal's structure and ground state.", "Nearly all the compounds of Am from which the hull is built are copies of like elements' compounds, so a missing competing phase is likelier than usual.", "A partly filled 5f shell has several states in r²SCAN, and a calculation can end in one that is up to 0.1 eV per atom above the lowest, with another gap and another ranking of the magnetic orders. In our tests against measurement, r²SCAN bound trivalent americium too weakly, by about 0.8 eV for each Am atom, and tetravalent by 0.4. So it can make americium divalent where it really isn't.", "The ground state's moments on americium are the spins alone, without the orbital moments that spin–orbit coupling brings. In trivalent americium, the usual kind, the orbital moment cancels the spin, so americium may really have no moment.", "r²SCAN puts the filled 5f levels of americium too high and the empty ones too low, so the real gap may be much wider than r²SCAN's.", "The ground state's two gaps alone don't show whether spin–orbit coupling has inverted the bands.", "With spin–orbit coupling a gap in r²SCAN is usually too narrow, unless the bands are inverted, so it needn't be nearer the real one than the gap without.", "r²SCAN can choose the wrong magnetic order, or give one to a crystal that really has none."], "caution": "Some of these results are doubtful; see the notes after them.", "values": {"refractive_index_at_long_wavelengths": 1.93, "electronic_permittivity": 3.73, "refractive_index_at_589_nm": 2.25, "refractive_index_at_589_nm_by_polarisation": {"along a": 2.2, "along b": 2.2, "along c": 2.35}, "birefringence_at_long_wavelengths": 0.07, "birefringence_at_589_nm": 0.156, "abbe_number": null, "onset_of_direct_absorption_at_1_per_μm_eV": 2.09, "onset_above_band_gap_eV": 0.26, "onset_of_direct_absorption_at_10_per_μm_eV": 2.46, "direct_absorption_at_589_nm_per_μm": 1.2, "efficiency_of_an_ideal_solar_cell_0.5_μm_thick_by_direct_absorption_percent": 17.9}, "structure": {"cell": {"a": 7.766, "b": 13.093, "c": 8.815}, "sites": [["Am", "8a", 0, 0, 0], ["B", "16b", 0.0105, 0.2302, 0.9896], ["H", "16b", -0.0026, 0.2025, 0.5844], ["H", "16b", 0.0328, 0.2671, 0.864], ["H", "16b", 0.1153, 0.4233, 0.2612], ["H", "16b", 0.1257, 0.0698, 0.2479]], "relaxed_in": "r²SCAN", "starting_structure": "a guess, made by putting other elements into another crystal's structure, with its cell estimated from like compounds, by learned potentials and a fit to DFT's volumes"}, "ground_state": {"method": "r²SCAN", "program": "dft", "energy_above_hull_meV_per_atom": 0, "magnetic_order": "ferromagnetic"}, "notes_on_the_results": {"notes": ["Spin–orbit coupling takes much of r²SCAN's gap, so this spectrum, which lacks it, may be far from the real one.", "Every transition is moved up by 1.13 eV, which makes the least direct gap 1.83 eV, as in HSE06. That is also its band gap.", "The transition across r²SCAN's least direct gap, at Γ, is forbidden or nearly so: its Kane energy 2|p|²/m is under 0.01 eV. No transition at that point up to 3.0 eV higher has a mean Kane energy of 1 eV.", "Some polarisation reaches 1 per μm at 2.06 eV, and at 2.24 eV all of them do, a spread of 0.18 eV. By axis, it is first reached at 2.06 eV along a, 2.24 eV along b and 2.07 eV along c.", "Up to 9 eV, the mean ε₂, smoothed by 0.1 eV, has peaks of 3.3 at 2.7 eV and 0.76 at 5.6 eV.", "Light of 589 nm lies above the direct gap, so the index there is the real part of a complex one, which we haven't tested and which can change fast with the wavelength. The mean index rises by 0.3703 from 656 to 486 nm, for an Abbe number of 3.4, which doesn't count, since the crystal absorbs at or near those wavelengths.", "Sunlight (AM1.5G) offers 18.8 mA/cm² above the band gap of 1.83 eV, of which a film 500 nm thick on a mirror, with no reflection at its front, absorbs 12.8. With only the radiative loss of a perfect absorber with that gap, a film's efficiency would be 17.9%. That is as uncertain as the absorption near the edge.", "The shift exceeds the gap that it corrects, so the strength of the absorption near the edge is uncertain. Where that absorption is strong, the index is uncertain too, even at long wavelengths. In a magnet one shift for all transitions is crude, and those within an ion's own shell, which colour many such crystals, are missing. With Am, spin–orbit coupling could lower the edge by anything from almost nothing to about 1.2 eV, and no value from this spectrum is corrected for that. If p, d or f levels of Am form a band edge, spin–orbit coupling mixes them, which can brighten a weak or forbidden transition, though not one that parity forbids, and can shrink the spread between polarisations. r²SCAN misplaces the f levels of Am, so the transitions from or to them are unreliable.", "The remaining notes are on the crystal's structure and ground state.", "The gap depends on the magnetic order: on the k-points of the final runs in r²SCAN, an order with opposed spins at +4.4 meV per Am has a gap about 0.3 eV wider than the given order's."]}, "run_times": {"this_property": ["HSE06 single point with band energies (22 atoms, 32 k-points, bands at 1 k-point, spin-polarised): 2.0 min on 16 vCPUs (Intel Xeon).", "PBEsol+U single point (22 atoms, 16 k-points, spin-polarised): 13 s on 4 vCPUs (Intel Xeon).", "HSE06 single point (22 atoms, 32 k-points, spin-polarised): 63 s on 16 vCPUs (Intel Xeon).", "r²SCAN single point with independent-particle optics, 2 runs (22 atoms, 256 k-points, spin-polarised): 64 s (1 k-point for the optics, 51 empty bands) and 3.3 min (79 empty bands, k·p interpolation between the k-points) on 16 vCPUs (Intel Xeon).", "Together these used 2.0 vCPU-hours."]}}